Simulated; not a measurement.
{"material": "amorphous SiO₂/largely crystalline HfO₂ with an oxide layer of Ge", "family": "dipole layers between amorphous silica and largely crystalline hafnia", "design": {"dopant": "Ge", "codopant": null, "share": 50}, "added_cations_1e14_per_cm2": {"Ge": 7.26}, "method": "Learned potentials made this structure. NEP89 quenched the two films, and PET-MAD relaxed them, and then, with every mass set to 25 u, melted the middle of the stack at 5000 K, held it at 3200 K for 4.5 ps, cooled it to 1400 K in 9 ps and then to 100 K, and relaxed it. r²SCAN at 500 eV (PAW, Γ point, dipole correction) then relaxed it for up to 12 steps, towards 0.12 eV/Å. Atoms tagged 0 stayed where the potentials put them, and those tagged 2 moved as one body. The undoped stacks' and crystalline oxides' values were calculated beforehand in the DFT code, with the same PAW files. A threshold shift is the vacuum step of a blank, which is the same stack with a layer of HfO₂, less this stack's.", "check_against_measurements": "This method missed its check: for six elements, differences between mean shifts were 0.32 V off, where 0.25 was allowed and predicting no change gives 0.44. That supports a large change's direction, and not its size. The other quantities are unchecked. No measured shift was compared for Ge.", "limits": "There is no silicon channel, gate metal or fixed charge, and the layer was put at the interface by hand. The potentials have no explicit long-range electrostatics. PET-MAD's energies favour large dipoles more than r²SCAN's do, so it probably exaggerates differences between layers. The slab's free faces can set its gap. The melt's height is fixed by an assumed volume for each oxide, which the added thickness mostly repeats.", "note": "This is one small glass. Its step scatters from glass to glass by 0.6 to 1.2 V, depending on the layer, so only the mean of many is a prediction. A state's shares are as the DFT code divides it among the atoms, and another division would give other shares.", "zero_of_the_shifts": "The blank only adds HfO₂ to HfO₂, which should shift nothing, yet its vacuum step lies 0.26 ± 0.05 V from that of the stack with no layer, for an unknown cause. So the zero of these shifts is unsure by about that much, and those from the blank were mostly more negative than the measured ones.", "threshold_shift_of_all_cells_V": {"mean": 0.011, "standard_error": 0.078, "cells": 122, "mean_from_the_stack_with_no_layer": 0.277}, "left_out_of_the_mean_because": "the gap was under 0.2 eV", "r2SCAN": {"vacuum_step_hafnia_less_silica_eV": -4.099, "slab_gap_eV": 0.048, "highest_filled_state_shares": {"O": 0.94, "Si": 0.06, "Hf": 0.0, "Ge": 0.0}, "lowest_empty_state_shares": {"O": 0.54, "Si": 0.0, "Hf": 0.2, "Ge": 0.26}, "threshold_shift_V": 2.54, "largest_force_left_eV_per_angstrom": 0.113, "dopants": {"Ge": {"effective_coordination_number": 4.1, "oxygen_bond_angstrom": 1.772, "share_of_its_oxygens_on_Si": 0.2, "share_of_its_oxygens_on_Hf": 0.77}}, "Si_O_Si_bridges": 44, "oxygens_on_one_Si": 8, "O_O_bonds": 0}, "structure_from_the_learned_potentials": {"cell_angstrom": [10.5, 10.5, 29.0], "elements": "O O Si O O O O Si Si O O Si O O O Si O O Si Si Si O O Si O O O Si O O Si Si O O O O O Si Si O O O Si Si O O Si O O Si O O O O O O O O O Si O Si Si O O O O Si Si O O Si O Hf O Hf O Hf Hf O O Hf Hf O O O O Hf O O O O O O O Hf O Hf O Hf O Hf O O Hf O O Hf O O O Hf O Hf O O O O O Hf O O O Hf O O O O Hf Hf O Hf Hf Hf O O O Hf O O O O O Hf O Ge O Ge O Ge O O O O O O O O Ge O O Ge O O Ge Ge Ge O", "tags": "011101000101001110010010000011001100010010101110111010100001101011110111112211121121222211222112111112122111222222221111121112121221121222211222111111111111111111111111", "positions_angstrom": [[2.293, 9.936, 7.135], [7.194, 0.101, 10.298], [6.23, 6.539, 12.221], [1.549, 3.767, 9.113], [10.026, 10.475, 7.341], [0.553, 8.679, 11.706], [7.614, 9.796, 6.032], [3.198, 8.731, 6.541], [0.568, 2.601, 8.608], [4.09, 1.263, 12.433], [9.346, 1.275, 5.244], [3.476, 1.1, 10.937], [1.461, 1.271, 8.616], [9.196, 4.045, 5.375], [5.697, 1.354, 14.484], [7.325, 6.256, 9.406], [7.396, 5.538, 12.745], [6.15, 9.936, 8.187], [1.002, 10.329, 8.035], [8.756, 3.587, 10.594], [3.392, 6.002, 7.417], [3.493, 7.612, 7.694], [9.466, 4.118, 11.99], [0.441, 7.893, 5.741], [5.853, 1.203, 6.226], [0.282, 7.858, 7.382], [1.754, 5.787, 7.484], [6.083, 5.442, 6.683], [9.916, 6.54, 12.427], [6.372, 7.844, 13.199], [0.398, 6.431, 8.193], [9.341, 2.633, 6.164], [8.515, 7.274, 9.205], [7.854, 4.721, 9.869], [2.081, 8.043, 5.469], [0.166, 2.857, 7.066], [4.703, 9.292, 6.059], [3.07, 3.943, 9.575], [6.062, 10.117, 6.571], [10.09, 9.16, 5.16], [3.173, 4.871, 10.852], [6.029, 2.026, 8.686], [3.196, 5.558, 12.27], [9.2, 10.286, 5.935], [0.858, 9.45, 9.364], [3.539, 2.497, 10.124], [0.681, 10.034, 10.852], [9.614, 5.577, 7.597], [9.815, 0.408, 11.02], [4.314, 0.697, 13.918], [9.785, 2.84, 9.574], [6.267, 6.156, 8.126], [2.849, 4.481, 13.458], [4.55, 5.86, 6.216], [2.003, 0.438, 11.197], [10.116, 6.56, 5.229], [7.469, 5.895, 5.91], [5.995, 3.833, 6.687], [8.076, 2.392, 7.144], [5.952, 0.505, 9.357], [4.727, 6.01, 12.501], [9.087, 5.544, 6.02], [8.254, 0.775, 11.281], [3.85, 4.76, 8.387], [4.776, 1.97, 19.116], [2.046, 6.688, 12.154], [6.382, 6.789, 10.653], [0.62, 7.077, 11.44], [6.465, 2.39, 7.169], [7.89, 2.347, 11.178], [0.591, 6.57, 9.849], [8.986, 5.322, 12.981], [9.546, 4.787, 20.066], [8.307, 6.509, 19.828], [4.683, 0.648, 21.831], [8.175, 1.91, 23.41], [1.316, 9.854, 18.18], [1.261, 6.201, 19.662], [9.74, 2.48, 15.803], [6.421, 3.061, 23.839], [0.891, 3.352, 15.248], [1.91, 0.192, 16.149], [9.922, 4.496, 22.308], [9.117, 1.063, 17.444], [4.683, 5.898, 21.825], [9.928, 0.62, 23.784], [1.172, 0.654, 21.826], [4.677, 7.158, 23.407], [6.382, 7.374, 19.869], [6.487, 10.391, 20.192], [9.931, 8.311, 23.837], [8.179, 8.626, 22.024], [4.68, 8.625, 22.018], [9.955, 10.172, 20.192], [1.59, 7.056, 17.755], [4.676, 1.91, 23.41], [4.872, 9.631, 18.441], [2.877, 3.273, 18.462], [8.084, 9.351, 18.186], [4.92, 5.692, 16.334], [0.028, 0.687, 15.45], [1.173, 1.911, 23.409], [2.403, 2.28, 20.03], [1.172, 3.378, 22.017], [1.175, 7.161, 23.404], [3.095, 10.129, 20.092], [9.167, 4.031, 17.203], [4.663, 6.053, 19.757], [6.432, 0.62, 23.782], [4.675, 3.372, 22.015], [2.925, 5.868, 23.769], [9.928, 9.748, 22.31], [8.171, 5.904, 21.827], [2.924, 4.491, 22.305], [8.173, 3.377, 22.019], [1.167, 5.901, 21.824], [8.249, 2.342, 14.623], [2.952, 7.311, 19.928], [3.274, 4.423, 16.323], [8.38, 0.603, 19.418], [4.588, 6.974, 17.915], [2.926, 8.308, 23.835], [3.15, 9.168, 16.437], [2.951, 8.682, 18.298], [4.902, 4.328, 18.219], [6.426, 5.869, 23.783], [10.081, 7.286, 19.741], [6.426, 8.31, 23.84], [1.197, 0.77, 19.643], [6.431, 9.744, 22.313], [8.183, 0.653, 21.828], [9.276, 9.796, 16.466], [6.364, 8.311, 17.993], [6.424, 4.495, 22.31], [9.426, 7.064, 16.391], [9.923, 3.062, 23.837], [2.926, 0.619, 23.777], [8.177, 7.158, 23.411], [2.924, 3.06, 23.835], [7.878, 0.224, 12.755], [7.514, 2.479, 19.0], [1.178, 8.628, 22.013], [9.922, 5.87, 23.779], [2.929, 9.744, 22.31], [1.94, 1.733, 17.566], [0.697, 7.22, 16.212], [4.204, 6.819, 14.929], [8.364, 5.588, 16.239], [9.14, 5.049, 14.633], [7.35, 0.906, 14.23], [4.537, 0.203, 10.096], [3.039, 4.798, 20.062], [6.196, 7.985, 16.056], [10.066, 2.123, 19.543], [6.72, 5.081, 15.857], [7.662, 6.278, 17.939], [4.475, 9.578, 13.969], [6.328, 4.66, 20.205], [2.079, 4.564, 14.995], [7.787, 10.092, 15.319], [1.066, 4.39, 18.489], [6.032, 3.27, 19.131], [3.084, 1.099, 14.882], [0.555, 8.898, 15.784], [5.275, 8.156, 14.512], [9.945, 3.674, 18.781], [4.784, 0.319, 19.868], [1.352, 6.161, 15.052]]}, "structure_after_r2SCAN": {"cell_angstrom": [10.5, 10.5, 29.0], "elements": "O O Si O O O O Si Si O O Si O O O Si O O Si Si Si O O Si O O O Si O O Si Si O O O O O Si Si O O O Si Si O O Si O O Si O O O O O O O O O Si O Si Si O O O O Si Si O O Si O Hf O Hf O Hf Hf O O Hf Hf O O O O Hf O O O O O O O Hf O Hf O Hf O Hf O O Hf O O Hf O O O Hf O Hf O O O O O Hf O O O Hf O O O O Hf Hf O Hf Hf Hf O O O Hf O O O O O Hf O Ge O Ge O Ge O O O O O O O O Ge O O Ge O O Ge Ge Ge O", "tags": "011101000101001110010010000011001100010010101110111010100001101011110111112211121121222211222112111112122111222222221111121112121221121222211222111111111111111111111111", "positions_angstrom": [[2.293, 9.936, 7.135], [7.53, 0.171, 10.104], [6.202, 6.672, 12.137], [1.536, 3.766, 9.183], [10.026, 10.475, 7.341], [0.834, 8.726, 11.734], [7.614, 9.796, 6.032], [3.198, 8.731, 6.541], [0.568, 2.601, 8.608], [4.174, 1.804, 12.235], [9.346, 1.275, 5.244], [3.651, 1.186, 10.821], [1.461, 1.271, 8.616], [9.196, 4.045, 5.375], [5.811, 1.59, 14.358], [7.313, 6.239, 9.412], [7.536, 5.967, 12.744], [6.15, 9.936, 8.187], [1.002, 10.329, 8.035], [8.74, 3.615, 10.571], [3.392, 6.002, 7.417], [3.493, 7.612, 7.694], [9.448, 4.289, 11.916], [0.441, 7.893, 5.741], [5.853, 1.203, 6.226], [0.282, 7.858, 7.382], [1.754, 5.787, 7.484], [6.083, 5.442, 6.683], [10.176, 6.636, 12.432], [6.144, 8.141, 12.87], [0.398, 6.431, 8.193], [9.341, 2.633, 6.164], [8.552, 7.18, 9.417], [7.736, 4.642, 9.857], [2.081, 8.043, 5.469], [0.166, 2.857, 7.066], [4.703, 9.292, 6.059], [3.103, 3.878, 9.516], [6.062, 10.117, 6.571], [10.09, 9.16, 5.16], [3.378, 4.564, 10.936], [6.029, 2.026, 8.686], [3.34, 5.501, 12.202], [9.2, 10.286, 5.935], [0.887, 9.476, 9.384], [3.6, 2.366, 9.741], [0.874, 10.08, 10.87], [9.614, 5.577, 7.597], [10.027, 0.46, 11.172], [4.378, 1.202, 13.695], [9.769, 2.836, 9.571], [6.267, 6.156, 8.126], [2.792, 4.62, 13.472], [4.55, 5.86, 6.216], [2.235, 0.445, 11.162], [10.116, 6.56, 5.229], [7.469, 5.895, 5.91], [5.995, 3.833, 6.687], [8.076, 2.392, 7.144], [6.134, 0.517, 9.355], [4.848, 5.911, 12.625], [9.087, 5.544, 6.02], [8.436, 0.79, 11.258], [3.85, 4.76, 8.387], [4.924, 2.852, 18.882], [2.294, 6.687, 11.923], [6.206, 6.71, 10.565], [0.82, 7.138, 11.364], [6.465, 2.39, 7.169], [8.012, 2.352, 11.306], [0.687, 6.603, 9.82], [9.079, 5.544, 12.86], [9.667, 5.688, 19.832], [8.406, 7.449, 19.548], [4.822, 1.602, 21.595], [8.314, 2.864, 23.174], [1.345, 10.63, 17.947], [1.388, 7.057, 19.395], [9.635, 3.188, 15.593], [6.56, 4.015, 23.603], [0.987, 3.866, 15.476], [2.004, 1.04, 15.93], [10.06, 5.45, 22.072], [9.091, 1.83, 17.243], [4.821, 6.852, 21.59], [10.067, 1.574, 23.548], [1.31, 1.607, 21.59], [4.816, 8.111, 23.171], [6.47, 8.28, 19.557], [6.608, 11.281, 19.982], [10.069, 9.265, 23.601], [8.317, 9.58, 21.788], [4.818, 9.579, 21.782], [10.1, 11.06, 19.984], [1.74, 7.839, 17.483], [4.814, 2.864, 23.174], [5.035, 10.469, 18.161], [3.055, 4.108, 18.291], [8.222, 10.038, 18.089], [5.003, 6.449, 16.125], [0.072, 1.387, 15.352], [1.311, 2.865, 23.173], [2.521, 3.164, 19.872], [1.31, 4.331, 21.781], [1.313, 8.115, 23.168], [3.244, 11.001, 19.834], [9.165, 4.754, 17.07], [4.798, 6.966, 19.511], [6.57, 1.574, 23.546], [4.813, 4.326, 21.779], [3.063, 6.822, 23.533], [10.066, 10.702, 22.074], [8.309, 6.858, 21.591], [3.062, 5.445, 22.069], [8.311, 4.33, 21.783], [1.305, 6.855, 21.588], [8.278, 2.656, 14.348], [3.065, 8.188, 19.69], [3.365, 5.123, 16.248], [8.496, 1.427, 19.192], [4.669, 7.809, 17.658], [3.064, 9.262, 23.599], [3.257, 10.025, 16.208], [3.047, 9.524, 18.036], [5.05, 5.213, 18.045], [6.564, 6.822, 23.547], [10.219, 8.151, 19.457], [6.564, 9.264, 23.604], [1.36, 1.645, 19.386], [6.569, 10.697, 22.077], [8.322, 1.607, 21.592], [9.507, 10.468, 16.408], [6.474, 9.107, 17.576], [6.562, 5.449, 22.074], [9.572, 7.619, 16.092], [10.061, 4.016, 23.601], [3.064, 1.573, 23.541], [8.315, 8.112, 23.175], [3.063, 4.014, 23.599], [7.896, 0.222, 12.702], [7.656, 3.33, 18.923], [1.316, 9.582, 21.777], [10.06, 6.823, 23.543], [3.067, 10.698, 22.074], [2.258, 2.426, 17.474], [0.836, 7.865, 15.916], [4.033, 7.386, 14.726], [8.466, 6.201, 16.053], [9.214, 5.248, 14.561], [7.463, 1.16, 14.064], [4.846, 0.222, 10.308], [3.169, 5.688, 19.849], [6.092, 8.543, 15.693], [10.223, 2.955, 19.254], [6.802, 5.778, 15.678], [7.75, 7.113, 17.679], [4.311, 10.069, 13.631], [6.496, 5.581, 19.985], [2.115, 5.063, 14.969], [7.92, 10.524, 15.359], [1.192, 5.22, 18.272], [6.192, 4.158, 18.936], [3.219, 1.8, 14.648], [0.682, 9.552, 15.542], [5.112, 8.647, 14.149], [10.075, 4.533, 18.579], [4.93, 1.176, 19.565], [1.386, 6.653, 14.856]]}, "run_times": ["melt and quench of 2 cells with the learned potential PET-MAD, 64 runs (168 atoms): 2,081 to 5,471 s each on 4 vCPUs (AMD EPYC, Intel Xeon).", "r²SCAN relaxation, 127 runs (168 atoms): 105 to 749 s each on 16 vCPUs (AMD EPYC, Intel Xeon).", "HSE06 single point, 4 runs (168 atoms): 431 to 1,491 s each on 16 vCPUs (AMD EPYC, Intel Xeon)."]}